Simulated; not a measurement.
{"formula": "Hf4CuGe", "space_group": "I422", "property": "a calculation that gave no result", "of": {"calculation": "magnetocrystalline anisotropy", "settings": {"functional": "r2SCAN", "self-consistent": false}}, "method": {"name": "magnetocrystalline anisotropy, for the crystal as relaxed in r²SCAN", "program": "dft"}, "caution": "The crystal's structure or ground state is in some doubt; see the notes after the results.", "structure": {"cell": {"a": 6.545, "c": 5.294}, "sites": [["Hf", "8j", 0.1567, 0.6567, 0.25], ["Cu", "2a", 0, 0, 0], ["Ge", "2b", 0, 0, 0.5]], "relaxed_in": "r²SCAN", "starting_structure": "a calculated one from the Alexandria database"}, "ground_state": {"method": "r²SCAN", "program": "dft", "energy_above_hull_meV_per_atom": 46, "magnetic_order": "ferromagnetic", "kind_of_order_is_decided_in_this_method": false}, "notes_on_the_results": {"notes": ["The anisotropy is not settled, since the spins' response to spin–orbit coupling could not be solved.", "The remaining notes are on the crystal's structure and ground state.", "The magnetic order is undecided, since the lowest states are too close to rank with confidence. DFT often gives a metal weak moments that the real one lacks, so this one's may not be real."]}, "run_times": {"this_calculation": ["r²SCAN single point with force-theorem magnetic anisotropy, stopped by an error (6 atoms, 7×7×7 k-mesh, spin-polarised): 49 s on 16 vCPUs (AMD EPYC)."]}}